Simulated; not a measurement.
{"formula": "K5PdO2I", "space_group": "P4/mmm", "property": "electric field gradients and quadrupole couplings", "method": {"name": "r²SCAN+rVV10", "program": "dft", "known_error": "In our tests on 74 crystals, 83 quadrupole couplings of various elements lay typically 10% from the measured ones, and within 25% four times in five, though small ones can be far off."}, "notes": ["The gradients are for atoms at rest. Vzz is the tensor's principal value of largest size. A coupling is the size of eQVzz/h, for the isotope's tabulated quadrupole moment Q (Stone, IAEA, INDC(NDS)-0833, 2021). A site's number counts its element's sites in the structure's order.", "Spin–orbit coupling is left out, which can move the gradients at and beside I. In our tests it moved some heavy elements' by next to nothing, and Bi's in Bi₂Se₃ by over half."], "caution": "The crystal's structure or ground state is in some doubt; see the notes after the results.", "structure": {"cell": {"a": 5.258, "c": 9.185}, "sites": [["K", "1a", 0, 0, 0], ["K", "4i", 0, 0.5, 0.2921], ["Pd", "1b", 0, 0, 0.5], ["O", "2g", 0, 0, 0.2752], ["I", "1c", 0.5, 0.5, 0]], "relaxed_in": "r²SCAN+rVV10", "starting_structure": "a calculated one from the Alexandria database"}, "values": {"sites": {"K1": {"Vzz_1e21_V_per_m2": -8.24, "asymmetry": 0.0, "isotope": "39K", "quadrupole_coupling_size_MHz": 12.0, "highest_NQR_line_MHz": 6.01}, "K2": {"Vzz_1e21_V_per_m2": -8.36, "asymmetry": 0.31, "isotope": "39K", "quadrupole_coupling_size_MHz": 12.2, "highest_NQR_line_MHz": 6.19}, "Pd": {"Vzz_1e21_V_per_m2": null}, "O": {"Vzz_1e21_V_per_m2": 6.75, "asymmetry": 0.0, "isotope": "17O", "quadrupole_coupling_size_MHz": 4.18, "highest_NQR_line_MHz": 1.25}, "I": {"Vzz_1e21_V_per_m2": 1.31, "asymmetry": 0.0, "Vzz_axis": "along c", "isotope": "127I", "quadrupole_coupling_size_MHz": 21.8, "highest_NQR_line_MHz": 6.53}}}, "ground_state": {"method": "r²SCAN+rVV10", "program": "dft", "energy_above_hull_meV_per_atom": 47, "magnetic_order": "none"}, "notes_on_the_results": {"notes": ["In 10²¹ V/m², Vzz comes out as −16.4 (asymmetry 0.00) at Pd. That isn't given as a value, since it's what is left of large parts that cancel, on which our codes have disagreed.", "By Löwdin's projections, I's p orbital along the axis of Vzz holds 1.89 electrons, and the two across it 1.89 each on average. These counts move charge from anions to cations, so they compare only between sites with like neighbours, and to about 0.03 electron. In our tests an imbalance of under 0.2 electron followed the gradient poorly.", "The remaining notes are on the crystal's structure and ground state.", "In our tests on compounds of Rh, Ir, Pd, Pt or Au with oxygen or a halogen, so narrow a gap in r²SCAN+rVV10 was typically 45 to 65% narrower than HSE06's, which may itself be too wide."]}, "run_times": {"this_property": ["r²SCAN+rVV10 single point with electric field gradients (9 atoms, 150 k-points): 25 s on 4 vCPUs (Intel Xeon).", "r²SCAN+rVV10 single point (9 atoms, 150 k-points): 28 s on 4 vCPUs (Intel Xeon).", "Together these used 3.5 vCPU-minutes."]}}